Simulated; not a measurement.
{"formula": "Sc2HfSi2", "space_group": "P4/mbm", "property": "plasma frequency and Fermi velocity", "method": {"name": "r²SCAN", "program": "The DFT code and BoltzTraP2 26.3.1", "known_error": "In our tests on 28 metals, its plasma frequencies missed the measured ones by 13% in the median and were mostly too high, most of all in the magnets Fe and FeSn, at 1.7 and 2.6 times the measured."}, "notes": ["BoltzTraP2 interpolated the bands from 700 irreducible k-points. The sums over the Fermi surface are at 300 K, without spin–orbit coupling. The plasma frequency is Drude's, unscreened. All electrons are taken to have one mean free path λ, which isn't calculated. Correlations that make electrons heavier are left out.", "These are the figures of the magnetic order that is given, and can change much with that order."], "caution": "The crystal's structure or ground state is in some doubt; see the notes after the results.", "structure": {"cell": {"a": 7.024, "c": 3.833}, "sites": [["Sc", "4g", 0.1738, 0.6738, 0], ["Hf", "2b", 0, 0, 0.5], ["Si", "4h", 0.3752, 0.8752, 0.5]], "relaxed_in": "r²SCAN", "starting_structure": "a calculated one from the Alexandria database"}, "values": {"plasma_frequency_eV": 3.06, "rms_fermi_velocity_1e5_m_per_s": 2.78, "resistivity_times_mean_free_path_1e-16_ohm_m2": 16.0, "lowest_plasma_frequency_eV": 2.97, "highest_plasma_frequency_eV": 3.1, "resistivity_times_mean_free_path_along_best_axis_1e-16_ohm_m2": 16.0, "resistivity_times_mean_free_path_along_worst_axis_1e-16_ohm_m2": 16.2, "spin_polarisation_of_current_percent": 11}, "ground_state": {"method": "r²SCAN", "program": "dft", "energy_above_hull_meV_per_atom": 98, "magnetic_order": "ferromagnetic", "kind_of_order_is_decided_in_this_method": false}, "notes_on_the_results": {"notes": ["The plasma frequency is 3.10 eV in the ab plane and 2.97 along c, with a root mean square of 3.06.", "The resistivity times λ is 16.0 × 10⁻¹⁶ Ω m² in the ab plane and 16.2 along c, with a harmonic mean of 16.0.", "The mean plasma frequency is 2.27 eV for the majority spin and 2.04 eV for the minority spin, which add in squares. In these sums the two spins have 0.36 and 0.51 states per eV and atom, with root-mean-square velocities of 3.21 and 2.43 × 10⁵ m/s. With one relaxation time, the current's spin polarisation is 11%, in favour of the majority spin.", "The remaining notes are on the crystal's structure and ground state.", "The magnetic order is undecided, since the lowest states are too close to rank with confidence. DFT often gives a metal weak moments that the real one lacks, so this one's may not be real."]}, "run_times": {"this_property": ["r²SCAN single point with band energies, 7 runs (10 atoms, 450 k-points, spin-polarised): from 13 s (bands at 54 k-points) to 54 s (bands at 320 k-points) on 16 vCPUs, summing to 2.9 min.", "BoltzTraP2, band interpolation and Boltzmann transport, 4 runs (10 atoms, 16 bands): from 5 s (54 irreducible k-points) to 9 s (700 irreducible k-points) on 4 vCPUs (AMD EPYC), summing to 26 s.", "Together these used 48 vCPU-minutes."]}}